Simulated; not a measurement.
{"formula": "Mg2Pd5GaSi2", "space_group": "P4/mbm", "property": "plasma frequency and Fermi velocity", "method": {"name": "r²SCAN", "program": "The DFT code and BoltzTraP2 26.3.1", "known_error": "In our tests on 28 metals, its plasma frequencies missed the measured ones by 13% in the median and were mostly too high, most of all in the magnets Fe and FeSn, at 1.7 and 2.6 times the measured."}, "notes": ["BoltzTraP2 interpolated the bands from 1179 irreducible k-points. The sums over the Fermi surface are at 300 K, without spin–orbit coupling. The plasma frequency is Drude's, unscreened. All electrons are taken to have one mean free path λ, which isn't calculated. Correlations that make electrons heavier are left out."], "values": {"plasma_frequency_eV": 3.94, "rms_fermi_velocity_1e5_m_per_s": 5.45, "resistivity_times_mean_free_path_1e-16_ohm_m2": 18.7, "lowest_plasma_frequency_eV": 3.27, "highest_plasma_frequency_eV": 5.01, "resistivity_times_mean_free_path_along_best_axis_1e-16_ohm_m2": 12.6, "resistivity_times_mean_free_path_along_worst_axis_1e-16_ohm_m2": 24.7}, "structure": {"cell": {"a": 9.615, "c": 3.364}, "sites": [["Mg", "4g", 0.1705, 0.6705, 0], ["Pd", "2c", 0, 0.5, 0.5], ["Pd", "8j", 0.072, 0.2024, 0.5], ["Ga", "2a", 0, 0, 0], ["Si", "4g", 0.3703, 0.8703, 0]], "relaxed_in": "r²SCAN", "starting_structure": "a calculated one from the Alexandria database"}, "ground_state": {"method": "r²SCAN", "program": "dft", "energy_above_hull_meV_per_atom": 69, "magnetic_order": "none"}, "notes_on_the_results": {"notes": ["The plasma frequency is 3.27 eV in the ab plane and 5.01 along c, with a root mean square of 3.94. On their own k-mesh, these sums have 0.31 states per eV and atom at the Fermi level.", "The resistivity times λ is 24.7 × 10⁻¹⁶ Ω m² in the ab plane and 12.6 along c, with a harmonic mean of 18.7."]}, "run_times": {"this_property": ["r²SCAN single point with band energies, 10 runs (20 atoms, 144 k-points): from 15 s (bands at 190 k-points) to 92 s (bands at 320 k-points) on 16 vCPUs, summing to 8.9 min.", "BoltzTraP2, band interpolation and Boltzmann transport, 5 runs (20 atoms): from 5 s (9 bands, 36 irreducible k-points) to 19 s (10 bands, 1,179 irreducible k-points) on 4 vCPUs (AMD EPYC), summing to 43 s.", "Together these used 2.4 vCPU-hours."]}}